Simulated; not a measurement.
{"formula": "La2Pd4AgAl3", "space_group": "P-4m2", "property": "Bader charges", "method": {"name": "r²SCAN, with Bader's analysis of the density", "program": "our DFT code", "known_error": "In our tests on over 100 crystals, our DFT code's and VASP's mean charges of an element differed by 0.01 e in the median, and by about 0.3 e at most, in perchlorates, where our DFT code's match a calculation with all the electrons."}, "notes": ["Sites are numbered by element in the order of the structure's list, and are given only where an element's atoms differ by 0.05 e or more.", "A Bader charge is not an oxidation state: in a salt it's usually smaller, and in an alloy it also counts how the atoms share the space.", "Our own script averages the atoms' charges, and gives any maximum of the density on a bond between two like atoms of a non-metal or metalloid to those atoms.", "Electrons between the atoms, as in an electride, count as an atom's unless the density has a maximum there."], "structure": {"cell": {"a": 4.363, "c": 10.546}, "sites": [["La", "2g", 0, 0.5, 0.2492], ["Pd", "1a", 0, 0, 0], ["Pd", "1b", 0.5, 0.5, 0], ["Pd", "2g", 0, 0.5, 0.6482], ["Ag", "1c", 0.5, 0.5, 0.5], ["Al", "1d", 0, 0, 0.5], ["Al", "2g", 0, 0.5, 0.8848]], "relaxed_in": "r²SCAN", "starting_structure": "a calculated one from the Alexandria database"}, "values": {"mean_charges_e": {"La": 1.6, "Pd": -1.71, "Ag": -0.36, "Al": 1.34}, "charges_of_unlike_sites_e": {"Pd1": -1.74, "Pd2": -1.75, "Pd3": -1.68, "Al1": 0.94, "Al2": 1.53}, "mean_basin_volumes_Å3": {"La": 22.2, "Pd": 26.1, "Ag": 20.3, "Al": 10.5}}, "ground_state": {"method": "r²SCAN", "program": "our DFT code", "energy_above_hull_meV_per_atom": 48, "magnetic_order": "none"}, "run_times": {"this_property": ["Our DFT code, r²SCAN single point with Bader charges (10 atoms, 432 k-points): 44 s on 4 vCPUs (AMD EPYC)."]}}